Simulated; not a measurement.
{"formula": "CuTaPS5", "space_group": "P-1", "property": "band gap under pressure", "method": {"name": "r²SCAN+rVV10, from cells of slightly less and more volume with the shape and atoms relaxed, at 0 K", "program": "dft", "known_error": "In our tests of r²SCAN on nine mostly stiff crystals without moments, the gap's dE/d ln V was on average 1.0 eV from the measured one and its dE/dP 7 meV per GPa, though a soft crystal's error per GPa can be many times that."}, "notes": ["Its molecules, chains or layers are only weakly bound to one another, so the modulus, and any slope per GPa, is rough.", "The slopes leave out spin–orbit coupling, which can change them.", "The remaining notes are on the crystal's structure and ground state.", "r²SCAN+rVV10 puts Cu's and Ag's filled d levels too high, so such a compound's gap is typically 0.6 to 1.1 eV too narrow, and can close."], "values": {"gap_slope_with_pressure_meV_per_GPa": -77.6, "gap_slope_with_log_volume_eV": 1.71, "least_direct_gap_slope_with_log_volume_eV": 1.7, "hydrostatic_bulk_modulus_GPa": 22.0}, "structure": {"cell": {"a": 6.925, "b": 6.934, "c": 14.774, "alpha": 77.99, "beta": 89.87, "gamma": 76.86}, "sites": [["Cu", "2i", 0.038, 0.3345, 0.3678], ["Cu", "2i", 0.4472, 0.7364, 0.8531], ["Ta", "2i", 0.2022, 0.5003, 0.4999], ["Ta", "2i", 0.2971, 0.5014, 0.9998], ["P", "2i", 0.0627, 0.223, 0.1515], ["P", "2i", 0.4648, 0.6536, 0.6417], ["S", "2i", 0.0081, 0.4656, 0.8864], ["S", "2i", 0.0671, 0.2069, 0.5253], ["S", "2i", 0.0918, 0.0884, 0.2839], ["S", "2i", 0.1541, 0.8619, 0.9219], ["S", "2i", 0.2547, 0.5475, 0.3305], ["S", "2i", 0.2753, 0.4517, 0.6696], ["S", "2i", 0.3183, 0.1413, 0.0767], ["S", "2i", 0.4146, 0.8847, 0.7035], ["S", "2i", 0.4419, 0.7535, 0.5009], ["S", "2i", 0.4752, 0.6095, 0.111]], "relaxed_in": "r²SCAN+rVV10", "starting_structure": "a guess, made by putting other elements into another crystal's structure, and relaxing or resizing it with learned potentials"}, "ground_state": {"method": "r²SCAN+rVV10", "program": "dft", "energy_above_hull_meV_per_atom": 13, "band_gap_eV": 0.44, "band_gap_with_spin_orbit_eV": 0.44, "magnetic_order": "none"}, "notes_on_the_results": {"notes": ["With 2% less and more volume (steps of 0.02 in ln V), and the shape and atoms relaxed, the pressure changes by +0.49 and −0.39 GPa, which is a bulk modulus of 22.0 GPa. Each 1% of volume changes a by 0.09%, b by 0.63% and c by 0.26%, and the angles too.", "The r²SCAN+rVV10 gap changes by −35 meV when squeezed and by +33 meV when stretched, so dE/d ln V is 1.71 eV and dE/dP is −77.6 meV per GPa.", "The gap stays direct, so the least direct gap has nearly the same slope."]}, "run_times": {"this_property": ["r²SCAN+rVV10 relaxation in a fixed cell, 9 runs (32 atoms, 60 k-points): from 33 s (1 step) to 2.3 min (6 steps) on 16 vCPUs (Intel Xeon), summing to 15 min.", "r²SCAN+rVV10 single point with band energies, 3 runs (32 atoms, 40 k-points, bands at 38 k-points): 18 to 33 s each on 16 vCPUs, summing to 73 s.", "Together these used 4.3 vCPU-hours."]}}